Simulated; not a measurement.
{"material": "amorphous Sn₅₇In₄₃ oxide", "family": "amorphous oxide semiconductors", "design": {"base": "In", "second": "Sn", "second_percent": 57, "third": null, "third_percent": 0, "fourth": null, "fourth_percent": 0}, "nominal_atomic_percent": {"In": 15.44, "O": 64.09, "Sn": 20.47}, "method": "One cell of this glass, which learned potentials quenched from the melt and DFT then relaxed. One cell's values scatter about the glass's. Springs kept the hot anions from pairing. So fast a quench leaves more disorder than a real glass has, and the composition may really crystallise or unmix. VASP then calculated the cells in r²SCAN+rVV10 at one k-point, without spin. A cell counts as relaxed if no force is over 0.15 eV/Å. A learned potential proposes how the ions follow a strain or a field, and directions in which it slides are pinned. That can leave one cell's modulus a fifth too high. The moduli are Voigt's averages, an upper bound. Neighbours are counted within 1.32 times the cation's usual distance to its three nearest anions, and their means are over the cations. The mean bond length averages each kind of bond's median. The formation energy is from the elements' crystals and molecules, whose runs had their own cutoff and k-meshes, with no correction. The electrons' responses are plain r²SCAN's. The spectrum is of independent electrons on a finer mesh, with the empty bands raised by HSE06's shift. Tauc's line is fitted where α is 30,000 to 200,000 per cm, and no gap is given where it ends well below the cells' lowest transitions. The index is at 633 nm, from ε∞ in a finite field, with that spectrum's dispersion.", "check_against_measurements": {"summary": "Against measurements on dense films and bulk glasses of oxides and oxynitrides, this method's mean error, and its root-mean-square error in a change, were: density 1% low and 5% (45 cases); Young's modulus 18% low and 21% (29 cases); index 1% high and 3% (34 cases); dielectric constant κ 3% low and 37% (76 cases); Tauc gap 13% low and 23% (31 cases, and 1 with no value). Over amorphous materials of all sorts, they were 1% high and 2% for 50 bond lengths, and 1% high and 13% for 53 coordination numbers. No formation energy or thermal conductivity was compared.", "properties": {"density": {"bar": "met", "least_change_taken_as_resolved": "12%"}, "Young's modulus": {"bar": "missed, with an error in a change of 21% (23% among films), against a bar of 11% and 64% for predicting no change", "least_change_taken_as_resolved": "26%"}, "refractive index": {"bar": "missed, with an error in a change of 4.1% among films, against a bar of 3.5% and 19% for predicting no change", "least_change_taken_as_resolved": "7%"}, "dielectric constant κ": {"bar": "missed, with an error in a change of 37% (45% among films), against a bar of 15% and 90% for predicting no change", "least_change_taken_as_resolved": "57%"}, "mean bond length": {"bar": "missed, with an error in a change of 2.7% among films, against a bar of 2% and 22% for predicting no change", "least_change_taken_as_resolved": "4%"}, "mean coordination number": {"bar": "missed, with an error in a change of 13% (15% among films), against a bar of 10% and 69% for predicting no change", "least_change_taken_as_resolved": "17%"}}}, "atoms_in_the_cell": {"In": 16, "O": 66, "Sn": 21}, "density_g_per_cm3": 6.579, "youngs_modulus_gpa": 93.547, "mean_coordination": 5.703, "mean_bond_length_angstrom": 2.094, "formation_energy_ev_per_atom": -1.73, "bulk_modulus_gpa": 101.232, "shear_modulus_gpa": 34.75, "failures": [], "structure_from_the_learned_potential": {"cubic_cell_side_angstrom": 11.101, "positions_angstrom": {"In": [[3.731, 2.922, 0.824], [1.514, 8.286, 5.395], [3.168, 8.455, 0.68], [8.693, 2.926, 4.46], [4.551, 8.035, 8.54], [8.175, 6.921, 8.324], [6.475, 10.01, 7.292], [6.998, 9.44, 10.775], [6.481, 9.441, 2.976], [8.704, 10.748, 5.083], [0.979, 11.096, 0.813], [2.708, 3.628, 4.11], [3.328, 2.2, 7.285], [4.006, 10.171, 5.328], [4.068, 5.782, 6.11], [9.111, 5.205, 1.902]], "O": [[10.056, 1.123, 1.504], [1.492, 3.011, 7.961], [8.786, 8.562, 1.191], [8.542, 10.446, 7.201], [7.482, 7.465, 10.264], [6.861, 2.428, 5.636], [5.221, 4.461, 0.801], [5.035, 8.227, 1.802], [1.21, 9.043, 7.421], [8.003, 2.412, 8.033], [5.034, 6.399, 9.932], [2.543, 7.887, 9.749], [10.072, 3.652, 3.002], [3.492, 3.874, 5.944], [1.114, 2.519, 4.914], [2.942, 10.492, 0.445], [2.894, 0.584, 8.79], [4.362, 9.714, 7.299], [9.086, 6.218, 3.81], [2.84, 6.233, 0.726], [9.9, 1.416, 5.428], [4.12, 1.155, 5.632], [3.522, 7.65, 5.23], [4.966, 3.017, 8.231], [8.854, 6.648, 6.363], [1.165, 1.976, 0.029], [0.823, 6.522, 6.571], [4.81, 2.667, 3.14], [10.306, 3.735, 8.855], [2.106, 10.077, 4.564], [6.503, 7.983, 7.67], [8.84, 10.103, 10.041], [4.957, 1.513, 0.121], [3.311, 6.43, 7.902], [9.975, 4.058, 5.921], [7.578, 3.18, 1.879], [4.381, 5.297, 3.645], [10.519, 1.067, 8.377], [4.908, 9.244, 10.296], [6.96, 10.735, 1.303], [0.49, 10.078, 10.041], [10.944, 7.757, 4.44], [1.201, 5.589, 9.449], [7.245, 4.51, 4.214], [1.182, 5.338, 3.981], [8.331, 1.782, 10.536], [7.016, 5.996, 1.975], [6.464, 11.027, 9.161], [7.39, 4.901, 8.62], [6.525, 10.664, 5.347], [10.482, 10.36, 3.966], [1.371, 1.124, 2.618], [0.143, 4.364, 0.647], [8.293, 8.995, 3.882], [10.652, 6.731, 1.738], [2.366, 7.664, 2.666], [6.108, 5.475, 6.358], [2.934, 3.776, 10.182], [2.213, 3.737, 2.096], [10.215, 7.554, 9.211], [8.371, 4.976, 11.031], [1.239, 0.69, 6.567], [6.013, 7.651, 4.297], [7.726, 1.099, 3.537], [0.236, 9.22, 1.353], [4.872, 10.696, 3.456]], "Sn": [[8.549, 0.574, 8.812], [3.171, 5.727, 9.907], [1.334, 5.857, 2.002], [6.485, 3.616, 7.209], [6.534, 5.902, 0.03], [11.032, 2.496, 6.8], [1.005, 7.287, 8.428], [10.142, 8.788, 10.819], [0.909, 3.59, 9.871], [4.304, 0.069, 10.134], [7.406, 6.397, 4.97], [1.049, 10.863, 8.313], [5.733, 1.268, 4.377], [10.016, 8.547, 2.852], [10.591, 5.859, 5.178], [6.01, 4.266, 2.66], [0.282, 2.681, 1.826], [8.532, 3.578, 9.642], [4.225, 7.241, 3.333], [8.07, 1.303, 1.455], [0.818, 0.544, 4.501]]}}, "structure_relaxed_by_dft": {"cubic_cell_side_angstrom": 11.077, "positions_angstrom": {"In": [[3.72, 2.913, 0.83], [1.51, 8.282, 5.407], [3.17, 8.438, 0.656], [8.668, 2.925, 4.455], [4.541, 8.015, 8.515], [8.16, 6.91, 8.303], [6.455, 9.999, 7.287], [6.976, 9.412, 10.753], [6.492, 9.404, 2.951], [8.685, 10.726, 5.088], [0.988, 11.065, 0.821], [2.706, 3.599, 4.103], [3.311, 2.192, 7.258], [4.011, 10.129, 5.309], [4.067, 5.776, 6.08], [9.106, 5.193, 1.884]], "O": [[10.033, 1.116, 1.5], [1.482, 3.007, 7.938], [8.753, 8.547, 1.218], [8.53, 10.416, 7.201], [7.478, 7.45, 10.242], [6.823, 2.429, 5.608], [5.209, 4.451, 0.794], [5.041, 8.192, 1.766], [1.177, 9.027, 7.415], [7.984, 2.403, 7.999], [5.023, 6.395, 9.918], [2.525, 7.876, 9.721], [10.053, 3.639, 3.003], [3.5, 3.862, 5.931], [1.106, 2.517, 4.913], [2.947, 10.48, 0.442], [2.886, 0.59, 8.781], [4.341, 9.699, 7.292], [9.084, 6.217, 3.785], [2.834, 6.204, 0.709], [9.86, 1.418, 5.433], [4.086, 1.148, 5.592], [3.52, 7.657, 5.216], [4.962, 2.971, 8.22], [8.853, 6.641, 6.35], [1.158, 1.961, 0.021], [0.832, 6.499, 6.569], [4.783, 2.665, 3.123], [10.279, 3.733, 8.815], [2.107, 10.059, 4.548], [6.494, 7.971, 7.646], [8.826, 10.087, 10.043], [4.969, 1.516, 0.138], [3.314, 6.395, 7.881], [9.945, 4.06, 5.918], [7.557, 3.179, 1.882], [4.368, 5.293, 3.632], [10.496, 1.062, 8.373], [4.894, 9.221, 10.27], [6.946, 10.711, 1.294], [0.493, 10.04, 10.03], [10.937, 7.74, 4.435], [1.19, 5.57, 9.436], [7.238, 4.517, 4.203], [1.187, 5.325, 3.979], [8.318, 1.796, 10.519], [7.0, 6.001, 1.975], [6.448, 11.022, 9.151], [7.351, 4.896, 8.599], [6.508, 10.652, 5.349], [10.46, 10.345, 3.964], [1.382, 1.129, 2.618], [0.106, 4.336, 0.627], [8.279, 8.956, 3.912], [10.643, 6.722, 1.706], [2.362, 7.654, 2.647], [6.105, 5.471, 6.336], [2.932, 3.746, 10.149], [2.198, 3.74, 2.089], [10.186, 7.535, 9.207], [8.345, 4.961, 11.002], [1.235, 0.681, 6.556], [5.998, 7.643, 4.284], [7.706, 1.084, 3.522], [0.237, 9.201, 1.371], [4.872, 10.651, 3.431]], "Sn": [[8.531, 0.575, 8.806], [3.171, 5.694, 9.871], [1.342, 5.846, 2.003], [6.457, 3.61, 7.185], [6.518, 5.896, 0.035], [10.987, 2.495, 6.794], [0.991, 7.27, 8.422], [10.117, 8.763, 10.82], [0.9, 3.576, 9.845], [4.315, 0.081, 10.112], [7.408, 6.406, 4.952], [1.049, 10.844, 8.309], [5.709, 1.258, 4.35], [9.996, 8.523, 2.865], [10.578, 5.845, 5.171], [5.995, 4.268, 2.657], [0.28, 2.672, 1.82], [8.509, 3.579, 9.602], [4.216, 7.239, 3.316], [8.047, 1.303, 1.447], [0.828, 0.543, 4.497]]}}, "run_times": ["melt and quench on the learned potential PET-MAD-S 1.6 (with VASP's single points, to correct its pressure), 4 runs (103 atoms): 3,808 to 4,424 s each on 16 vCPUs (AMD EPYC).", "r²SCAN+rVV10 relaxation in VASP, 6 runs (103 atoms): 534 to 5,241 s each on 16 vCPUs (AMD EPYC, Intel Xeon).", "r²SCAN response to a field in VASP, 4 runs (103 atoms): 2,640 to 4,282 s each on 16 vCPUs (AMD EPYC).", "r²SCAN+rVV10 force constants in VASP, 4 runs (103 atoms): 795 to 1,017 s each on 16 vCPUs (AMD EPYC, Intel Xeon).", "r²SCAN+rVV10 elastic constants in VASP, 6 runs (103 atoms): 1,400 to 2,226 s each on 16 vCPUs (AMD EPYC, Intel Xeon).", "HSE06 levels in VASP, 4 runs (103 atoms): 320 to 656 s each on 16 vCPUs (AMD EPYC).", "r²SCAN optical spectrum in VASP, 4 runs (103 atoms): 1,282 to 2,896 s each on 16 vCPUs (AMD EPYC, Intel Xeon).", "melt and quench on the learned potential PET-MAD-S 1.6, 2 runs (103 atoms): 4,149 to 4,386 s each on 16 vCPUs (AMD EPYC, Intel Xeon)."]}